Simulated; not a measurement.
{"formula": "Cs2Na2NpTe4", "space_group": "C2/m", "property": "Mössbauer parameters", "of": {"nucleus": "237Np"}, "method": {"name": "r²SCAN+rVV10", "program": "dft", "known_error": "In our tests its isomer shifts missed 6 measured ones by 6 mm/s on average, of a range of 92."}, "notes": ["The parameters are for atoms at rest. They are calculated with harder PAW data than usual. Velocities are for the γ ray of 59.54 keV. The coupling is eQVzz, for the ground level's tabulated quadrupole moment Q of +3886 mb (Stone, IAEA, INDC(NDS)-0833, 2021).", "The isomer shift is against NpAl₂, from the density at the nucleus by a straight line that is fitted to the measured shifts of 6 sites. So few sites, of which only one is in a metal, make the known error itself unsure. The one of Np(VI) was missed by 16 mm/s when it was left out of the fit. We haven't compared this nucleus's calculated couplings with measured ones.", "Spin–orbit coupling is left out, which can move the gradients at and beside Np and Te. In our tests it moved some heavy elements' by next to nothing, and Bi's in Bi₂Se₃ by over half.", "The gradients are those of the magnetic state, whose order, uneven filling of the orbitals or slight distortion can give a site a gradient or an asymmetry that the structure's symmetry forbids.", "The remaining notes are on the crystal's structure and ground state.", "A partly filled 5f shell has several states in r²SCAN, and a calculation can end in one that is up to 0.1 eV per atom above the lowest, with another gap and another ranking of the magnetic orders.", "The ground state's moments on neptunium are the spins alone, without the orbital moments that spin–orbit coupling brings. The real moments on neptunium, and their order, may be quite different, or they may vanish.", "With moments on an open 5f shell, the gap in r²SCAN+rVV10 was typically one to two thirds of HSE06's in our tests, both without spin–orbit coupling, which may narrow them.", "With spin–orbit coupling a gap in r²SCAN+rVV10 is usually too narrow, so it needn't be nearer the real one than the gap without.", "r²SCAN+rVV10 can choose the wrong magnetic order, or give one to a crystal that really has none."], "structure": {"cell": {"a": 17.52, "b": 4.739, "c": 8.828, "beta": 110.13}, "sites": [["Cs", "4i", 0.1345, 0, 0.5669], ["Na", "4i", 0.3196, 0, 0.0248], ["Np", "2a", 0, 0, 0], ["Te", "4i", 0.1852, 0, 0.1812], ["Te", "4i", 0.494, 0, 0.2298]], "relaxed_in": "r²SCAN+rVV10", "starting_structure": "a calculated one from the Alexandria database"}, "values": {"sites": {"Np": {"isomer_shift_mm_per_s": 6, "quadrupole_coupling_mm_per_s": null}}}, "ground_state": {"method": "r²SCAN+rVV10", "program": "dft", "energy_above_hull_meV_per_atom": 49, "magnetic_order": "antiferromagnetic"}, "notes_on_the_results": {"notes": ["At Np the calculation gives a quadrupole coupling eQVzz of +22.63 mm/s, from Vzz = +11.6 at 72° to its shortest bond (to Te) and η = 0.26, with Vzz in 10²¹ V/m².", "No quadrupole coupling is given as a value, since the f shell may be partly filled, and this calculation can't be relied on for which of its orbitals are filled.", "No hyperfine field is given, since at Np it usually comes mostly from the 5f electrons' orbital moment, which needs spin–orbit coupling."]}, "run_times": {"this_property": ["r²SCAN+rVV10 single point with electric field gradients (18 atoms, 4×4×4 k-mesh, spin-polarised, 800 eV cutoff): 16 min on 32 vCPUs (Intel Xeon)."]}}